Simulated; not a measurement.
{"formula": "RbNaAuH3", "space_group": "P6_3/mmc", "property": "spin–orbit splittings at the band edges", "method": {"name": "r²SCAN with spin–orbit coupling", "program": "dft", "known_error": "In our tests on 11 semiconductors with no atom heavier than tellurium, r²SCAN's split-off energies were typically 5% under the measured ones (in Carrier and Wei, arXiv:cond-mat/0403409), while its gaps are usually too narrow, and its spin splittings have had only one test against measurement (Sakano et al., arXiv:1205.3005)."}, "notes": ["The bands, and so the gap, were made self-consistent with spin–orbit coupling, with no atom moved.", "The crystal has an inversion, which with time reversal keeps every level twofold, so no band's spins are split.", "Coordinates of k are in the reciprocal axes of the conventional cell.", "The remaining notes are on the crystal's structure and ground state.", "The gap in r²SCAN is typically 20 to 30% too narrow, by our tests."], "values": {"r²SCAN_gap_without_the_coupling_eV": 2.24, "r²SCAN_gap_with_the_coupling_eV": 2.23, "valence_top_at": "M", "conduction_bottom_at": "near k = (0, 0, 0.27)", "valence_spin_splitting_meV": 0, "valence_spin_splitting_coefficient_α_eV_Å": 0, "conduction_spin_splitting_meV": 0, "conduction_spin_splitting_coefficient_α_eV_Å": 0}, "structure": {"cell": {"a": 6.156, "c": 6.616}, "sites": [["Rb", "2c", "1/3", "2/3", 0.25], ["Na", "2a", 0, 0, 0], ["Au", "2d", "1/3", "2/3", 0.75], ["H", "6h", 0.8294, 0.6588, 0.25]], "relaxed_in": "r²SCAN", "starting_structure": "a calculated one from the Alexandria database"}, "ground_state": {"method": "r²SCAN", "program": "dft", "energy_above_hull_meV_per_atom": 72, "magnetic_order": "none"}, "notes_on_the_results": {"notes": ["Without the coupling, neither edge is a threefold level that lies clear of the other bands, so no split-off energy is given."]}, "run_times": {"this_property": ["r²SCAN+SOC single point with band energies (12 atoms, 4×4×4 k-mesh, with a search for the band edges over many further k-points): 5 s on 16 vCPUs (Intel Xeon)."]}}